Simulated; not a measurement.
{"series": "C_S in monolayer WS₂", "what_changes": "the biaxial strain", "about": "These values are gathered from the members' own records, and the series may have further members that aren't given here. A pair of members is compared in the methods that have both. The methods disagree on it if two put it in opposite orders, each by more than any stated margin, and it's otherwise too close to tell if one is within that margin. Signs are counted likewise. A percentage is null where the mean size is within the margin. Agreement between methods doesn't show that they're right.", "quantities": [{"quantity": "the neutral defect's formation energy, with every element from its own phase, in eV", "methods_and_checks": ["Plane-wave DFT, of single defects or pairs in free-standing monolayers, in cells of 72 to 252 sites at Γ, with no spin–orbit coupling. Each charge's lowest shape and spin was searched for, and charged cells are corrected to a lone defect. HSE06, r²SCAN+rVV10 and rev-vdW-DF2 are relaxed on their own lattices. The screened hybrid, whose exact exchange follows the sheet's screening, is a single point on HSE06's structure. X_Y is X on a site of Y, v a vacancy, ad an adatom and i an interstitial. The levels missed their lab check, by about 15% of the gap against 12 that were measured on substrates, and ordered those no better than chance. HSE06's type of doping was right in 24 of 26 cases. No formation energy was checked against a measurement."], "members": [{"member": "-2%", "HSE06": 3.97, "r²SCAN+rVV10": 3.81, "rev-vdW-DF2": 3.66}, {"member": "0%", "HSE06": 3.96, "r²SCAN+rVV10": 3.81, "rev-vdW-DF2": 3.65}, {"member": "+2%", "HSE06": 3.94, "r²SCAN+rVV10": 3.79, "rev-vdW-DF2": 3.64}, {"member": "+4%", "HSE06": 3.9, "r²SCAN+rVV10": 3.77, "rev-vdW-DF2": 3.62}], "agreement": {"margin": 0.1, "all methods": {"on_each_member's_sign": {"agree": 4, "disagree": 0}, "on_each_pair's_order": {"agree": 0, "disagree": 0, "too_close_to_tell": 6}}, "r²SCAN+rVV10 against HSE06": {"on_each_member's_sign": {"agree": 4, "disagree": 0}, "on_each_pair's_order": {"agree": 0, "disagree": 0, "too_close_to_tell": 6}, "mean_difference": -0.147, "mean_absolute_difference_as_percent_of_the_mean_size": 3.7, "mean_absolute_difference_in_changes_between_members_as_percent_of_their_mean_size": null}, "rev-vdW-DF2 against HSE06": {"on_each_member's_sign": {"agree": 4, "disagree": 0}, "on_each_pair's_order": {"agree": 0, "disagree": 0, "too_close_to_tell": 6}, "mean_difference": -0.3, "mean_absolute_difference_as_percent_of_the_mean_size": 7.6, "mean_absolute_difference_in_changes_between_members_as_percent_of_their_mean_size": null}}}, {"quantity": "the (0/-1) level, in eV above the middle of each method's own gap", "methods_and_checks": ["Plane-wave DFT, of single defects or pairs in free-standing monolayers, in cells of 72 to 252 sites at Γ, with no spin–orbit coupling. Each charge's lowest shape and spin was searched for, and charged cells are corrected to a lone defect. HSE06, r²SCAN+rVV10 and rev-vdW-DF2 are relaxed on their own lattices. The screened hybrid, whose exact exchange follows the sheet's screening, is a single point on HSE06's structure. X_Y is X on a site of Y, v a vacancy, ad an adatom and i an interstitial. The levels missed their lab check, by about 15% of the gap against 12 that were measured on substrates, and ordered those no better than chance. HSE06's type of doping was right in 24 of 26 cases. No formation energy was checked against a measurement."], "members": [{"member": "-2%", "note": "HSE06's gap is 2.55 eV.", "HSE06": 0.02, "screened hybrid": 0.0, "r²SCAN+rVV10": 0.06, "rev-vdW-DF2": 0.2}, {"member": "0%", "note": "HSE06's gap is 2.36 eV.", "HSE06": 0.24, "screened hybrid": 0.21, "r²SCAN+rVV10": 0.25, "rev-vdW-DF2": 0.32}, {"member": "+2%", "note": "HSE06's gap is 1.87 eV.", "HSE06": 0.42, "screened hybrid": 0.38, "r²SCAN+rVV10": 0.39, "rev-vdW-DF2": 0.47}, {"member": "+4%", "note": "HSE06's gap is 1.38 eV.", "HSE06": 0.56, "screened hybrid": 0.5, "r²SCAN+rVV10": 0.51, "rev-vdW-DF2": 0.57}], "agreement": {"margin": 0.1, "all methods": {"on_each_member's_sign": {"agree": 3, "disagree": 0, "too_close_to_tell": 1}, "on_each_pair's_order": {"agree": 5, "disagree": 0, "too_close_to_tell": 1}}, "screened hybrid against HSE06": {"on_each_member's_sign": {"agree": 3, "disagree": 0, "too_close_to_tell": 1}, "on_each_pair's_order": {"agree": 6, "disagree": 0}, "mean_difference": -0.0375, "mean_absolute_difference_as_percent_of_the_mean_size": 12.1, "mean_absolute_difference_in_changes_between_members_as_percent_of_their_mean_size": 7.2}, "r²SCAN+rVV10 against HSE06": {"on_each_member's_sign": {"agree": 3, "disagree": 0, "too_close_to_tell": 1}, "on_each_pair's_order": {"agree": 6, "disagree": 0}, "mean_difference": -0.0075, "mean_absolute_difference_as_percent_of_the_mean_size": 10.5, "mean_absolute_difference_in_changes_between_members_as_percent_of_their_mean_size": 17.2}, "rev-vdW-DF2 against HSE06": {"on_each_member's_sign": {"agree": 3, "disagree": 0, "too_close_to_tell": 1}, "on_each_pair's_order": {"agree": 5, "disagree": 0, "too_close_to_tell": 1}, "mean_difference": 0.08, "mean_absolute_difference_as_percent_of_the_mean_size": 25.8, "mean_absolute_difference_in_changes_between_members_as_percent_of_their_mean_size": 30.0}}}]}